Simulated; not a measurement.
{"formula": "BaAgF6", "space_group": "P-1", "property": "Bader charges", "method": {"name": "r²SCAN, with Bader's analysis of the density", "program": "our DFT code", "known_error": "In our tests on over 100 crystals, our DFT code's and VASP's mean charges of an element differed by 0.01 e in the median, and by about 0.3 e at most, in perchlorates, where our DFT code's match a calculation with all the electrons."}, "notes": ["Sites are numbered by element in the order of the structure's list, and are given only where an element's atoms differ by 0.05 e or more.", "A Bader charge is not an oxidation state: in a salt it's usually smaller, and in an alloy it also counts how the atoms share the space.", "Our own script averages the atoms' charges, and gives any maximum of the density on a bond between two like atoms of a non-metal or metalloid to those atoms.", "The remaining notes are on the crystal's structure and ground state.", "r²SCAN can choose the wrong magnetic order, or give one to a crystal that really has none."], "caution": "The crystal's structure or ground state is in some doubt; see the notes after the results.", "values": {"mean_charges_e": {"Ag": 1.79, "Ba": 1.78, "F": -0.59}, "charges_of_unlike_sites_e": {"F1": -0.57, "F2": -0.57, "F3": -0.64}, "mean_basin_volumes_Å3": {"Ag": 11.0, "Ba": 23.0, "F": 13.6}}, "structure": {"cell": {"a": 4.713, "b": 5.075, "c": 4.982, "alpha": 96.56, "beta": 98.29, "gamma": 98.62}, "sites": [["Ag", "1d", 0.5, 0, 0], ["Ba", "1g", 0, 0.5, 0.5], ["F", "2i", 0.1587, 0.7696, 0.0613], ["F", "2i", 0.269, 0.0593, 0.6672], ["F", "2i", 0.433, 0.3439, 0.2427]], "relaxed_in": "r²SCAN", "starting_structure": "a calculated one from the Alexandria database"}, "ground_state": {"method": "r²SCAN", "program": "our DFT code", "energy_above_hull_meV_per_atom": 0, "magnetic_order": "antiferromagnetic"}, "notes_on_the_results": {"notes": ["The remaining notes are on the crystal's structure and ground state.", "Without a U, the gap in r²SCAN of a compound with moments on an open d shell can be several times too narrow."]}, "run_times": {"this_property": ["Our DFT code, r²SCAN single point with Bader charges (16 atoms, 180 k-points, spin-polarised): 37 s on 16 vCPUs (AMD EPYC)."]}}